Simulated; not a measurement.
{"formula": "Sr10CuFe4O20", "space_group": "I4/m", "property": "electric field gradients and quadrupole couplings", "method": {"name": "r²SCAN+U (U = 3 eV on Cu and 2.5 eV on Fe)", "program": "dft", "known_error": "In our tests on 74 crystals, none a known magnet or with a U, 83 quadrupole couplings lay typically 10% from the measured ones, but small ones can be far off, and in four salts with nearly degenerate d orbitals Fe's Mössbauer splittings were mostly 1.6 to 3 times too large."}, "notes": ["The gradients are for atoms at rest. Vzz is the tensor's principal value of largest size. A coupling is the size of eQVzz/h, for the isotope's tabulated quadrupole moment Q (Stone, IAEA, INDC(NDS)-0833, 2021). A site's number counts its element's sites in the structure's order.", "The gradients are those of the magnetic state, whose order, uneven filling of the orbitals or slight distortion can give a site a gradient or an asymmetry that the structure's symmetry forbids. Where it makes a site's atoms differ, the largest is given. An NQR line leaves out the hyperfine field of that order, which would split it.", "The remaining notes are on the crystal's structure and ground state.", "r²SCAN+U can choose the wrong magnetic order, or give one to a crystal that really has none."], "caution": "Some of these results are doubtful; see the notes after them.", "values": {"sites": {"Sr1": {"Vzz_1e21_V_per_m2": -4.37, "asymmetry": 0.0, "isotope": "87Sr", "quadrupole_coupling_size_MHz": 32.2, "highest_NQR_line_MHz": 5.37}, "Sr2": {"Vzz_1e21_V_per_m2": 1.48, "asymmetry": 0.85, "isotope": "87Sr", "quadrupole_coupling_size_MHz": 10.9, "highest_NQR_line_MHz": 1.71}, "Cu": {"Vzz_1e21_V_per_m2": 1.76, "asymmetry": 0.0, "Vzz_axis": "along c (towards a neighbouring O)", "isotope": "63Cu", "quadrupole_coupling_size_MHz": 9.36, "highest_NQR_line_MHz": 4.68}, "Fe": {"Vzz_1e21_V_per_m2": 1.96, "asymmetry": 0.46}, "O1": {"Vzz_1e21_V_per_m2": 13.7, "asymmetry": 0.1, "isotope": "17O", "quadrupole_coupling_size_MHz": 8.48, "highest_NQR_line_MHz": 2.54}, "O2": {"Vzz_1e21_V_per_m2": 5.65, "asymmetry": 0.0, "isotope": "17O", "quadrupole_coupling_size_MHz": 3.5, "highest_NQR_line_MHz": 1.05}, "O3": {"Vzz_1e21_V_per_m2": 13.0, "asymmetry": 0.14, "isotope": "17O", "quadrupole_coupling_size_MHz": 8.07, "highest_NQR_line_MHz": 2.41}, "O4": {"Vzz_1e21_V_per_m2": 13.4, "asymmetry": 0.12, "isotope": "17O", "quadrupole_coupling_size_MHz": 8.28, "highest_NQR_line_MHz": 2.48}, "O5": {"Vzz_1e21_V_per_m2": 8.98, "asymmetry": 0.06, "isotope": "17O", "quadrupole_coupling_size_MHz": 5.56, "highest_NQR_line_MHz": 1.67}}}, "structure": {"cell": {"a": 8.614, "c": 12.387}, "sites": [["Sr", "4e", 0, 0, 0.3578], ["Sr", "16i", 0.0975, 0.2947, 0.1423], ["Cu", "2a", 0, 0, 0], ["Fe", "8h", 0.1995, 0.6002, 0], ["O", "4c", 0, 0.5, 0], ["O", "4e", 0, 0, 0.1628], ["O", "8h", 0.1041, 0.7926, 0], ["O", "8h", 0.2997, 0.4002, 0], ["O", "16i", 0.0978, 0.2999, 0.3451]], "relaxed_in": "r²SCAN+U (U = 3 eV on Cu and 2.5 eV on Fe)", "starting_structure": "a guess, made by putting other elements into another crystal's structure, and relaxing or resizing it with learned potentials"}, "ground_state": {"method": "r²SCAN+U", "program": "dft", "energy_above_hull_meV_per_atom": 3, "magnetic_order": "ferrimagnetic", "kind_of_order_is_decided_in_this_method": false}, "notes_on_the_results": {"notes": ["At Cu, a coarser mesh of k-points changes the gradient by 13%.", "By Löwdin's projections, Cu's d orbitals hold 9.17 electrons, and dxy + dx²−y² − (dxz + dyz)/2 − dz² is +0.12, with z along the axis of Vzz. These counts move charge from anions to cations, so they compare only between sites with like neighbours, and to about 0.03 electron. A positive imbalance makes Vzz more positive, but uneven p orbitals, which aren't counted, often outweigh it.", "At Sr1, Sr2, Fe, O1, O2, O3, O4 and O5, a coarser mesh of k-points may change the gradient by up to a quarter, or by 0.04 × 10²¹ V/m² where it is small.", "Where the asymmetry is near 1, Vzz's sign and axis say little.", "The remaining notes are on the crystal's structure and ground state.", "The magnetic order is undecided, since the lowest states are too close to rank with confidence.", "The Cu ions lie on a symmetry axis and, by a rough count from the net moment, may have their d level partly filled, and no run started from a Jahn–Teller distortion that alternates from ion to ion. So r²SCAN+U could have missed a gap that needs such a distortion, or an order of the orbitals or charges.", "The electrons with a U may settle in several states, and this is the lowest that a search found in this cell.", "The crystal comes out as a metal with its U, which suits insulators: a U favours moments, and an order of charges or orbitals that would open a gap can be missed."]}, "run_times": {"this_property": ["r²SCAN+U single point with electric field gradients, 2 runs (35 atoms, spin-polarised): 70 s (5×5×5 k-mesh) and 93 s (6×6×6 k-mesh) on 16 vCPUs (Intel Xeon).", "r²SCAN+U single point (35 atoms, 200 k-points, spin-polarised): 91 s on 16 vCPUs (Intel Xeon).", "Together these used 68 vCPU-minutes."]}}